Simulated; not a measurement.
{"formula": "Bi2CdS4", "space_group": "C2/m", "property": "relaxed structure and ground state", "method": {"name": "B3LYP", "program": "dft", "in_general": "The crystal is relaxed with density functional theory in a plane-wave PAW code, using B3LYP, a hybrid functional that was fitted to molecules, with a fifth of exact exchange, with spin. DFT starts from a learned potential's guess (PET-MAD or PET-OMat) where that lies near the starting structure, and from the starting structure too where the guess goes far. A few collinear magnetic orders are tried wherever a moment survives, and the relaxation keeps the starting symmetry unless such an order lowers it. All this is at 0 K, for perfectly ordered crystals, without zero-point energy, spin–orbit coupling, a Hubbard U or long-range dispersion forces. Here r²SCAN relaxes each crystal first and searches its magnetic orders. B3LYP then relaxes it again on a coarser k-mesh, and its energy is corrected to the usual mesh by the change that r²SCAN shows between the two. In HSE06, where we tested it, that leaves an error of about 2 meV per atom in an insulator, and up to 20 in a metal. Where both functionals give a crystal no moments and a gap of over 0.15 eV, and r²SCAN shows that the coarser mesh displaces its structure, that is corrected in the same way.", "caveats": ["Spin–orbit coupling, which is left out, may narrow this gap. In our tests on 266 insulators with bismuth, pooled over methods from PBE and r²SCAN to hybrids and G₀W₀, it took 0.45 eV off the gap in the median, and up to 1.7."]}, "structure": {"cell": {"a": 13.539, "b": 4.067, "c": 15.752, "beta": 115.24}, "sites": [["Bi", "4i", 0.2271, 0, 0.3745], ["Bi", "4i", 0.3528, 0, 0.1279], ["Cd", "2a", 0, 0, 0], ["Cd", "2c", 0, 0, 0.5], ["S", "4i", -0.001, 0, 0.1666], ["S", "4i", 0.1704, 0, 0.67], ["S", "4i", 0.3376, 0, 0.9591], ["S", "4i", 0.3834, 0, 0.5438]], "relaxed_in": "B3LYP", "starting_structure": "a calculated one from the Open Quantum Materials Database", "before_relaxation": {"space_group": "C2/m", "cell": {"a": 13.383, "b": 4.022, "c": 14.665, "beta": 116.51}, "sites": [["Bi", "4i", 0.2178, 0, 0.3686], ["Bi", "4i", 0.3482, 0, 0.1395], ["Cd", "2a", 0, 0, 0], ["Cd", "2c", 0, 0, 0.5], ["S", "4i", 0.0026, 0, 0.1753], ["S", "4i", 0.1722, 0, 0.6798], ["S", "4i", 0.332, 0, 0.9537], ["S", "4i", 0.389, 0, 0.5576]]}}, "values": {"volume_Å3_per_atom": 28.02, "density_g_per_cm3": 5.58, "formation_energy_eV_per_atom": -0.454, "band_gap_eV": 2.68, "least_direct_gap_eV": 2.78, "magnetic_order": "none"}, "notes_on_the_results": {"notes": ["Relaxed Bi₂CdS₄: space group C2/m, 14 atoms in the primitive cell, 28.02 Å³ per atom, 5.58 g/cm³", "Neighbours: Bi1 has 6 S (3 at 2.60 to 2.72 and 3 at 3.11 to 3.41 Å). Bi2 has 5 S (1 at 2.58, 2 at 2.72 and 2 at 3.11 Å). Cd1 and Cd2 have 6 S at 2.63 to 2.86 Å [CdS₆ octahedron, angles 84 to 96°]. S1 has 1 Cd at 2.63 Å and 3 Bi (2 at 2.72 and 1 at 3.41 Å). S2 has 1 Cd at 2.69 Å and 2 Bi at 2.72 Å. S3 and S4 have 3 Bi (1 at 2.58 to 2.60 and 2 at 3.11 Å) and 2 Cd at 2.83 to 2.86 Å. The shortest Bi–Cd distance is 3.93 Å.", "The strongest bonds, judged by their lengths, form chains, and the shortest contact between those is Bi–S at 3.11 Å.", "Formation energy: −0.454 eV per atom, from rhombohedral Bi (space group R-3m), hcp Cd (space group P6_3/mmc) and orthorhombic S₈ (space group Fddd).", "Magnetism: no moments.", "r²SCAN had relaxed the crystal to 25.15 Å³ per atom.", "Band gap (B3LYP): 2.68 eV, indirect, from a point near k = (0.01, 0.17, −0.45) to a point near k = (0.67, 0, 0). The least direct gap is 2.78 eV, at a point near k = (0.67, 0, 0). Spin–orbit coupling, which is left out, may narrow this gap. In our tests on 266 insulators with bismuth, pooled over methods from PBE and r²SCAN to hybrids and G₀W₀, it took 0.45 eV off the gap in the median, and up to 1.7. On this structure r²SCAN's gap is 1.92 eV, and its least direct gap is 2.01 eV. Here k is in the reciprocal axes of the conventional cell."]}, "run_times": {"this_calculation": ["The learned potential PET-MAD, first guess at the structure, which DFT may not use (14 atoms): 14 s on 4 vCPUs (AMD EPYC).", "r²SCAN single point, 2 runs (14 atoms): 11 s (25 k-points) and 20 s (36 k-points, spin-polarised) on 4 vCPUs.", "r²SCAN single point (14 atoms, 135 k-points): 6 s on 16 vCPUs (AMD EPYC).", "r²SCAN relaxation, 2 runs (14 atoms): 10 s (144 k-points, 2 steps) and 14 s (36 k-points, 7 steps) on 16 vCPUs.", "B3LYP relaxation, 2 runs (14 atoms, 25 k-points): 29 s (2 steps) and 3.0 min (7 steps) on 16 vCPUs.", "r²SCAN single point with band energies (14 atoms, 36 k-points, bands at 75 k-points): 10 s on 16 vCPUs (AMD EPYC).", "r²SCAN single point with band energies, 2 runs (14 atoms, 36 k-points): 9 s (bands at 15 k-points) and 10 s (bands at 27 k-points) on 4 vCPUs (AMD EPYC).", "B3LYP single point with band energies (14 atoms, 36 k-points, bands at 6 k-points): 51 s on 16 vCPUs (Intel Xeon).", "Together these used 85 vCPU-minutes."]}}